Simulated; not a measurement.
{"property": "hyperfine couplings of a paramagnetic defect, as ESR and ENDOR would see them", "host": "silicon", "formula": "Si", "defect": "Zn on a site of Si next to Zn on a site of Si", "symbol": "Zn_Si–Zn_Si", "charge": 0, "spin_S": "1", "method": "Every coupling is calculated by DFT, and not measured, in the plane-wave PAW program VASP 6.6.1 (a patched build), with the tensors as in Szász, Hornos, Marsman and Gali (Phys. Rev. B 88, 075202). Each is under its method's name: the screened hybrid HSE06; DD-PBE0, an unscreened hybrid with a share of 1/ε∞ = 0.089 of exact exchange (with ε∞ from HSE06 in our DFT code); the meta-GGA r²SCAN; or the GGA PBEsol. With less exact exchange a trapped carrier tends to spread further. The cell has 216 sites, on r²SCAN's lattice from our DFT code, with the Γ point alone, a cutoff of 400 eV and the PAW files Si_GW and Zn_GW. The starting structure and the spin came from an earlier search over sites, shapes and spins, in r²SCAN and HSE06 in our DFT code. HSE06 relaxed it at that spin, aiming at forces under 0.05 eV/Å. Each method was then made self-consistent at that one structure and spin, from HSE06's orbitals. To show the one k-point's error, which is probably smaller in the hybrids, PBEsol was also run on a 2×2×2 Monkhorst–Pack mesh. It leaves out the frozen core's polarisation at Si and Zn. No zero-field splitting is given, since this method can't give one for spins on heavier atoms or on separate anions. The calculation is scalar-relativistic, with no spin–orbit coupling, and so has no g shift and no orbital term. It has no vibrations either. Nuclear spins, moments and abundances are from EasySpin's table, after Stone (IAEA INDC(NDS)-0658 and 0650). For Zn the quadrupole moment is from Stone's later table (INDC(NDS)-0833).", "lab_check": "For nuclei other than transition-metal guests' own, the method passed its check against 73 measured couplings of 45 centres: HSE06's median error in a coupling's size was 7%, with 65 within 30%. DD-PBE0's was 7%, r²SCAN's 10% and PBEsol's 19%. HSE06's median error in 16 measured quadrupole couplings' sizes was 8%, and 58 of 71 centres had the point group of their source's model. Signs weren't checked, and many of the measured values were read from abstracts or from others' tables. Another 8 measured centres have no finished calculation.", "known_error": "In tests in HSE06 on a few centres, the largest coupling of the atom with the most spin changed by up to 7% in a cell twice as large (5 centres, in SiC, AlN, Si₃N₄ and HfO₂), by up to 3% with a higher cutoff and finer grids (9 centres), and by under 1% when relaxed further (10). In the first two of those tests, weaker couplings changed by up to 11% and 6%. All of those were at the Γ point. For five more centres in smaller cells of InGaZnO₄, In₂O₃ and ZnO, three of them at a mean-value point, the higher cutoff and finer grids changed none by over 4%. In narrower gaps the spin reaches further, and the errors are larger: for Se⁺ in Si, in PBEsol, 512 sites on a mesh changed the nearest Si's coupling by about 20%, and a weaker one by over a factor of two. Each PAW file was tested on a few small radicals or free ions, against all-electron X2C in PySCF in the same functional, with the coupling's operator by our own code. Each isotope below has VASP's error in a for the worst test with s-like spin, and for the worst with pure p or d spin, whose a comes from polarisation alone, where there was such a test. Those errors are percentages of the all-electron HSE06 value, and a positive one lies on the side away from zero. With p or d spin, much of r²SCAN's and PBEsol's difference from HSE06 in a is this error in the core's treatment, so b and the atoms' spins compare the functionals more fairly. The field gradients weren't tested in that way. Quadrupole couplings of B, Zn, Ga, Ge and In may be somewhat off. Searching 61 defects again, with three times the random moves, found a lower state at 7 of their 183 stable charges (4%).", "definitions": "Couplings are for H = S·A·I, with the state's whole spin S, and include the sign of the isotope's magnetic moment. The isotropic part a is the contact term. The axial part b is half of the dipolar principal value of largest size, so an axial tensor has a + 2b along its axis and a − b across it. At g = 2, 28.0 MHz splits a line by 1 mT. Vzz is the electric field gradient's principal value of largest size, and η is |Vxx − Vyy|/|Vzz|. In the methods other than HSE06, b and Vzz are from the principal values whose axes lie nearest to HSE06's. An atom's spin is the net spin, in electrons, of all the space that is nearer to it than to any other atom, so a vacancy's is shared among its neighbours. The parts by angular momentum are those within its PAW sphere, which misses much of a diffuse orbital and can take in some of a neighbour's. Places are in Å from the defect's middle. They and the axes are in the Cartesian frame of the primitive cell below. A small v is a vacancy.", "notes": ["Another state, with S = 0, was relaxed too, and in HSE06 lies 0.05 eV above this one, which is too close to tell which is the ground state.", "In HSE06 21% of the net spin lies on the half of the cell's atoms that are furthest from the defect and from its main spins, so its couplings probably depend on the cell's size.", "In PBEsol on the mesh a level is partly filled, or a filled one lies above an empty one, so there the state isn't a gapped ground state at this spin."], "structure_in_HSE06": {"in_words": "One Zn lies on a 4-fold site of Si, with 3 Si at 2.38 Å and 1 Zn at 2.80 Å. One Zn lies on a 4-fold site of Si, with 3 Si at 2.38 Å and 1 Zn at 2.80 Å. Those two atoms are 2.80 Å apart.", "atoms_as_element_x_y_z_spin": ["Zn 0.81 0.81 0.82 0.11", "Zn -0.81 -0.81 -0.82 0.11", "Si 2.06 -0.79 2.06 0.12", "Si -2.06 0.79 -2.06 0.12", "Si 0.79 -2.06 -2.06 0.12", "Si -0.79 2.06 2.06 0.12", "Si -2.05 -2.05 0.78 0.12", "Si 2.06 2.05 -0.78 0.12"]}, "spin_on_all_atoms_by_element": {"HSE06": {"Si": 1.78, "Zn": 0.22}, "DD-PBE0": {"Si": 1.79, "Zn": 0.2}, "r²SCAN": {"Si": 1.8, "Zn": 0.2}, "PBEsol": {"Si": 1.81, "Zn": 0.19}, "PBEsol on the mesh": {"Si": 1.78, "Zn": 0.22}}, "isotopes": {"⁶⁷Zn": {"I": "5/2", "γ/2π_MHz/T": 2.669, "Q_barn": 0.122, "natural_abundance_percent": 4.1, "tests_on_radicals": {"with s-like spin": {"all_electron_a_in_HSE06_MHz": 577, "VASP's_error_percent": {"HSE06": -2, "r²SCAN": -1, "PBEsol": 0}}, "VASP's_error_in_b_in_HSE06_percent": 3}}, "²⁹Si": {"I": "1/2", "γ/2π_MHz/T": -8.465, "natural_abundance_percent": 4.6832, "tests_on_radicals": {"with s-like spin": {"all_electron_a_in_HSE06_MHz": -416, "VASP's_error_percent": {"HSE06": 1, "r²SCAN": -5, "PBEsol": 2}}, "with pure p spin": {"all_electron_a_in_HSE06_MHz": -145, "VASP's_error_percent": {"HSE06": 3, "r²SCAN": -15, "PBEsol": 8}}, "VASP's_error_in_b_in_HSE06_percent": -1}}}, "about_the_shells": "No symmetry was imposed on the runs. The approximate point group has those of the crystal's operations that keep the nearby atoms within 0.07 Å (0.2 Å in a flexible network, if its bonds match), and the main spins and their couplings within 15%, in HSE06 or on a mesh if one was run. Spins and tensors are averaged over it, since the supercell and its k-point often have less symmetry than the defect. Where they split like nuclei by more than that, the group found is too low. A shell is the nuclei of one element that lie about as far from the defect's middle and whose principal values match within about 5% of the largest, by symmetry or by chance. Its values are their mean, and its place, neighbours and axis are those of one of them. Only the defect's own atoms, those with the most spin and the most strongly coupled are given, and none that lies nearly as close to the defect's image in the next cell. The values are for one frozen structure, whose spin can be gathered on fewer atoms than ESR finds. A real centre that hops or tunnels between like distortions shows their average, and one on another of the host's sites may differ.", "approximate_point_group": "D3d", "shells": [{"nucleus": "⁶⁷Zn", "count": 2, "role": "the defect's own", "place_Å": "0.81 0.81 0.82", "from_the_nearest_atom_with_the_most_spin_Å": 2.38, "neighbours": "3 Si at 2.38 Å and 1 Zn at 2.80 Å", "spin_on_each_atom": {"HSE06": 0.11, "DD-PBE0": 0.103, "r²SCAN": 0.101, "PBEsol": 0.094, "PBEsol on the mesh": 0.108}, "spin_in_its_sphere_in_HSE06": {"s": -0.005, "p": 0.064, "d": 0.011}, "isotropic_a_MHz": {"HSE06": -15.9, "DD-PBE0": -11.1, "r²SCAN": -10.9, "PBEsol": -5.0, "PBEsol on the mesh": -6.13}, "axial_b_MHz": {"HSE06": -3.18, "DD-PBE0": -2.84, "r²SCAN": -2.78, "PBEsol": -2.48, "PBEsol on the mesh": -2.74}, "principal_values_in_HSE06_MHz": [-22.3, -12.8, -12.8], "axis_of_b_in_HSE06": "0.58 0.58 0.58", "quadrupole_coupling_eQVzz/h_MHz": {"HSE06": 42.9, "DD-PBE0": 42.3, "r²SCAN": 43.3, "PBEsol": 41.0, "PBEsol on the mesh": 40.2}, "η_in_HSE06": 0.0}, {"nucleus": "²⁹Si", "count": 6, "role": "the one with the most spin in HSE06", "place_Å": "0.79 -2.06 -2.06", "neighbours": "3 Si at 2.34 to 2.36 Å and 1 Zn at 2.38 Å", "spin_on_each_atom": {"HSE06": 0.117, "DD-PBE0": 0.103, "r²SCAN": 0.101, "PBEsol": 0.089, "PBEsol on the mesh": 0.1}, "spin_in_its_sphere_in_HSE06": {"s": 0.005, "p": 0.051, "d": 0.002}, "isotropic_a_MHz": {"HSE06": -16.3, "DD-PBE0": -13.8, "r²SCAN": -17.1, "PBEsol": -13.6, "PBEsol on the mesh": -17.2}, "axial_b_MHz": {"HSE06": -8.02, "DD-PBE0": -6.86, "r²SCAN": -6.66, "PBEsol": -5.7, "PBEsol on the mesh": -6.42}, "principal_values_in_HSE06_MHz": [-32.4, -8.78, -7.86], "axis_of_b_in_HSE06": "0.62 -0.55 -0.55"}, {"nucleus": "²⁹Si", "count": 12, "place_Å": "3.43 -4.79 -2.05", "from_the_nearest_atom_with_the_most_spin_Å": 3.8, "neighbours": "4 Si at 2.35 to 2.36 Å", "spin_on_each_atom": {"HSE06": 0.018, "DD-PBE0": 0.018, "r²SCAN": 0.018, "PBEsol": 0.018, "PBEsol on the mesh": 0.018}, "spin_in_its_sphere_in_HSE06": {"s": 0.001, "p": 0.009, "d": 0.001}, "isotropic_a_MHz": {"HSE06": -1.98, "DD-PBE0": -1.84, "r²SCAN": -3.22, "PBEsol": -2.11, "PBEsol on the mesh": -3.68}, "axial_b_MHz": {"HSE06": -1.44, "DD-PBE0": -1.36, "r²SCAN": -1.36, "PBEsol": -1.24, "PBEsol on the mesh": -1.25}, "principal_values_in_HSE06_MHz": [-4.86, -0.58, -0.49], "axis_of_b_in_HSE06": "0.64 -0.61 -0.46"}, {"nucleus": "²⁹Si", "count": 6, "place_Å": "-4.76 -4.76 0.69", "from_the_nearest_atom_with_the_most_spin_Å": 3.83, "neighbours": "4 Si at 2.36 Å", "spin_on_each_atom": {"HSE06": 0.015, "DD-PBE0": 0.014, "r²SCAN": 0.015, "PBEsol": 0.014, "PBEsol on the mesh": 0.015}, "spin_in_its_sphere_in_HSE06": {"s": 0.001, "p": 0.007}, "isotropic_a_MHz": {"HSE06": -1.8, "DD-PBE0": -1.7, "r²SCAN": -2.77, "PBEsol": -1.92, "PBEsol on the mesh": -3.6}, "axial_b_MHz": {"HSE06": -1.17, "DD-PBE0": -1.09, "r²SCAN": -1.1, "PBEsol": -0.99, "PBEsol on the mesh": -0.94}, "principal_values_in_HSE06_MHz": [-4.15, -0.7, -0.56], "axis_of_b_in_HSE06": "0.62 0.62 -0.49"}, {"nucleus": "²⁹Si", "count": 12, "place_Å": "-3.43 -0.68 2.08", "from_the_nearest_atom_with_the_most_spin_Å": 2.34, "neighbours": "4 Si at 2.34 to 2.36 Å", "spin_on_each_atom": {"HSE06": 0.016, "DD-PBE0": 0.017, "r²SCAN": 0.016, "PBEsol": 0.017, "PBEsol on the mesh": 0.018}, "spin_in_its_sphere_in_HSE06": {"p": 0.007, "d": 0.002}, "isotropic_a_MHz": {"HSE06": 1.95, "DD-PBE0": 1.32, "r²SCAN": 0.01, "PBEsol": 0.45, "PBEsol on the mesh": 0.14}, "axial_b_MHz": {"HSE06": -1.07, "DD-PBE0": -1.01, "r²SCAN": -0.99, "PBEsol": -0.93, "PBEsol on the mesh": -0.92}, "principal_values_in_HSE06_MHz": [3.23, 2.8, -0.2], "axis_of_b_in_HSE06": "-0.62 0.18 0.77"}, {"nucleus": "²⁹Si", "count": 6, "place_Å": "-0.65 -3.38 -3.38", "from_the_nearest_atom_with_the_most_spin_Å": 2.36, "neighbours": "4 Si at 2.36 Å", "spin_on_each_atom": {"HSE06": 0.01, "DD-PBE0": 0.01, "r²SCAN": 0.009, "PBEsol": 0.011, "PBEsol on the mesh": 0.01}, "spin_in_its_sphere_in_HSE06": {"p": 0.003, "d": 0.001}, "isotropic_a_MHz": {"HSE06": 0.86, "DD-PBE0": 0.53, "r²SCAN": -0.03, "PBEsol": 0.02, "PBEsol on the mesh": -0.55}, "axial_b_MHz": {"HSE06": -0.63, "DD-PBE0": -0.58, "r²SCAN": -0.56, "PBEsol": -0.54, "PBEsol on the mesh": -0.47}, "principal_values_in_HSE06_MHz": [1.74, 1.24, -0.39], "axis_of_b_in_HSE06": "-0.19 0.69 0.69"}, {"nucleus": "²⁹Si", "count": 12, "place_Å": "-4.78 6.14 0.68", "from_the_nearest_atom_with_the_most_spin_Å": 5.87, "neighbours": "4 Si at 2.35 to 2.36 Å", "spin_on_each_atom": {"HSE06": 0.006, "DD-PBE0": 0.007, "r²SCAN": 0.007, "PBEsol": 0.007, "PBEsol on the mesh": 0.007}, "spin_in_its_sphere_in_HSE06": {"p": 0.003}, "isotropic_a_MHz": {"HSE06": -0.1, "DD-PBE0": -0.19, "r²SCAN": -0.72, "PBEsol": -0.44, "PBEsol on the mesh": -0.99}, "axial_b_MHz": {"HSE06": -0.54, "DD-PBE0": -0.55, "r²SCAN": -0.56, "PBEsol": -0.55, "PBEsol on the mesh": -0.42}, "principal_values_in_HSE06_MHz": [-1.19, 0.49, 0.4], "axis_of_b_in_HSE06": "0.74 -0.67 0.10"}, {"nucleus": "²⁹Si", "count": 6, "place_Å": "-3.40 -3.40 4.77", "from_the_nearest_atom_with_the_most_spin_Å": 4.42, "neighbours": "4 Si at 2.36 Å", "spin_on_each_atom": {"HSE06": 0.002, "DD-PBE0": 0.003, "r²SCAN": 0.002, "PBEsol": 0.003, "PBEsol on the mesh": 0.002}, "spin_in_its_sphere_in_HSE06": {"p": 0.001}, "isotropic_a_MHz": {"HSE06": 0.82, "DD-PBE0": 0.68, "r²SCAN": 0.52, "PBEsol": 0.46, "PBEsol on the mesh": 0.48}, "axial_b_MHz": {"HSE06": -0.22, "DD-PBE0": -0.24, "r²SCAN": -0.26, "PBEsol": -0.26, "PBEsol on the mesh": -0.17}, "principal_values_in_HSE06_MHz": [1.05, 1.03, 0.38], "axis_of_b_in_HSE06": "-0.57 -0.57 0.58"}], "agreement_between_methods": {"about": "Each is against HSE06. The overlap is 1 − Σ|s − s′|/Σ(|s| + |s′|) over all atoms, and is 1 where their spins are the same. The counts and the mean are over the shells above that have a principal value of 5 MHz or more in HSE06, and the mean is of the changes' sizes, in the principal value whose axis lies nearest to that of HSE06's largest.", "DD-PBE0": {"overlap_of_the_atoms'_spins": 0.95, "shells_with_the_same_sign_of_a": "2 of 2", "same_strongest_shell": true, "mean_change_in_the_largest_principal_value_percent": 20}, "r²SCAN": {"overlap_of_the_atoms'_spins": 0.94, "shells_with_the_same_sign_of_a": "2 of 2", "same_strongest_shell": true, "mean_change_in_the_largest_principal_value_percent": 16}, "PBEsol": {"overlap_of_the_atoms'_spins": 0.89, "shells_with_the_same_sign_of_a": "2 of 2", "same_strongest_shell": true, "mean_change_in_the_largest_principal_value_percent": 39}}, "host_crystal": {"space_group": "Fd-3m", "primitive_cell_Å": ["0.0000 2.7221 -2.7221", "-2.7221 -2.7221 0.0000", "0.0000 2.7221 2.7221"], "supercell_matrix": [[-3, -6, -3], [-3, 0, 3], [-3, 0, -3]], "nearest_image_Å": 16.3}, "run_times": ["a rough start in PBEsol or PBEsol+U, an HSE06 relaxation, and the couplings in HSE06 and then in the three other methods, and in PBEsol on a mesh, in VASP (216 atoms): 6,670 s on 32 vCPUs (Intel Xeon).", "a rough start in PBEsol or PBEsol+U and an HSE06 relaxation of the other state, in VASP (216 atoms): 2,347 s on 32 vCPUs (AMD EPYC)."]}